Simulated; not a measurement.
{"formula": "Sr2GdBiO6", "space_group": "P2_1/c", "property": "Bader charges", "method": {"name": "r²SCAN, with Bader's analysis of the density", "program": "our DFT code", "known_error": "In our tests on over 100 crystals, our DFT code's and VASP's mean charges of an element differed by 0.01 e in the median, and by about 0.3 e at most, in perchlorates, where our DFT code's match a calculation with all the electrons."}, "notes": ["A Bader charge is not an oxidation state: in a salt it's usually smaller, and in an alloy it also counts how the atoms share the space.", "Our own script averages the atoms' charges, and gives any maximum of the density on a bond between two like atoms of a non-metal or metalloid to those atoms.", "The values leave out spin–orbit coupling.", "The remaining notes are on the crystal's structure and ground state.", "The gap in r²SCAN is typically 20 to 30% too narrow, by our tests.", "r²SCAN can choose the wrong magnetic order, or give one to a crystal that really has none."], "caution": "The crystal's structure or ground state is in some doubt; see the notes after the results.", "structure": {"cell": {"a": 5.918, "b": 6.054, "c": 10.292, "beta": 124.91}, "sites": [["Sr", "4e", 0.2618, 0.0451, 0.7499], ["Gd", "2a", 0, 0, 0], ["Bi", "2d", 0.5, 0, 0.5], ["O", "4e", 0.1653, 0.0348, 0.2606], ["O", "4e", 0.2637, 0.6969, 0.0489], ["O", "4e", 0.3596, 0.2155, 0.0526]], "relaxed_in": "r²SCAN", "starting_structure": "a calculated one from the Materials Project"}, "values": {"mean_charges_e": {"Sr": 1.62, "Gd": 2.13, "Bi": 2.58, "O": -1.33}, "mean_basin_volumes_Å3": {"Sr": 17.0, "Gd": 14.2, "Bi": 12.4, "O": 15.1}}, "ground_state": {"method": "r²SCAN", "program": "our DFT code", "energy_above_hull_meV_per_atom": 0, "magnetic_order": "antiferromagnetic", "kind_of_order_is_decided_in_this_method": false}, "notes_on_the_results": {"notes": ["The remaining notes are on the crystal's structure and ground state.", "Learned potentials relaxed some other structures of this formula and put them higher, and DFT didn't calculate them, so one may still be lower.", "The magnetic order is undecided, since the lowest states are too close to rank with confidence.", "The gap depends on the order: in r²SCAN and on the same k-points, another state, with a net moment of 7.0 μB per formula unit, has a gap that is 0.12 eV narrower."]}, "run_times": {"this_property": ["Our DFT code, r²SCAN single point with Bader charges (20 atoms, 140 k-points, spin-polarised): 54 s on 16 vCPUs (AMD EPYC)."]}}